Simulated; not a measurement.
{"formula": "LaAgZnAs2", "space_group": "P3m1", "property": "Bader charges", "method": {"name": "r²SCAN, with Bader's analysis of the density", "program": "our DFT code", "known_error": "In our tests on over 100 crystals, our DFT code's and VASP's mean charges of an element differed by 0.01 e in the median, and by about 0.3 e at most, in perchlorates, where our DFT code's match a calculation with all the electrons."}, "notes": ["Sites are numbered by element in the order of the structure's list, and are given only where an element's atoms differ by 0.05 e or more.", "A Bader charge is not an oxidation state: in a salt it's usually smaller, and in an alloy it also counts how the atoms share the space.", "Our own script averages the atoms' charges, and gives any maximum of the density on a bond between two like atoms of a non-metal or metalloid to those atoms."], "structure": {"cell": {"a": 4.334, "c": 7.013}, "sites": [["La", "1a", 0, 0, 0], ["Ag", "1b", "1/3", "2/3", 0.3516], ["Zn", "1c", "2/3", "1/3", 0.6082], ["As", "1b", "1/3", "2/3", 0.7359], ["As", "1c", "2/3", "1/3", 0.2401]], "relaxed_in": "r²SCAN", "starting_structure": "a calculated one from the Materials Project"}, "values": {"mean_charges_e": {"La": 1.65, "Ag": 0.02, "Zn": 0.57, "As": -1.12}, "charges_of_unlike_sites_e": {"As1": -1.19, "As2": -1.05}, "mean_basin_volumes_Å3": {"La": 22.1, "Ag": 20.9, "Zn": 16.2, "As": 27.4}}, "ground_state": {"method": "r²SCAN", "program": "our DFT code", "energy_above_hull_meV_per_atom": 23, "magnetic_order": "none"}, "notes_on_the_results": {"notes": ["The remaining notes are on the crystal's structure and ground state.", "At its size, the gap in r²SCAN is typically 20 to 40% too narrow, by our tests, and can be under half the real one."]}, "run_times": {"this_property": ["Our DFT code, r²SCAN single point with Bader charges (5 atoms, 450 k-points): 20 s on 4 vCPUs (AMD EPYC)."]}}